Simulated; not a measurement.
{"title": "First ligand exchange, on hydroxylated bixbyite In₂O₃(111), with 3.4 bridging OH per nm²: InCl₃ monomer binds at O–H and loses Cl as HCl", "sort": "first ligand exchange", "process": "Steps of this sort occur in a precursor's half-cycle of atomic layer deposition. These molecules and this surface are one of many combinations that were calculated for comparison, and need not be a working process.", "equation": "O–H* + InCl₃ → O–InCl₂* + HCl", "notation": "A star marks what is bound to the surface. InCl₃ arrives as a monomer. Such compounds can form dimers or chains, and the energies leave out what it takes to part those.", "surface": "hydroxylated bixbyite In₂O₃(111), with 3.4 bridging OH per nm²", "molecules": ["InCl₃, indium trichloride", "HCl, hydrogen chloride"], "series": [{"series": "on several surfaces: InCl₃ monomer binds at X–H and loses Cl as HCl", "what_changes": "the surface", "here": "hydroxylated bixbyite In₂O₃(111), with 3.4 bridging OH per nm²"}, {"series": "on hydroxylated bixbyite In₂O₃(111), with 3.4 bridging OH per nm²: MCl₃ binds at O–H and loses Cl as HCl", "what_changes": "the central atom M", "here": "In (monomer)"}, {"series": "on hydroxylated bixbyite In₂O₃(111), with 3.4 bridging OH per nm²: InL₃ binds at O–H and loses L as HL", "what_changes": "the ligand L", "here": "Cl (monomer)"}, {"series": "on hydroxylated bixbyite In₂O₃(111), with 3.4 bridging OH per nm²: InCl₃ monomer loses one Cl after another, the first as it arrives from the gas", "what_changes": "the number of ligands already lost", "here": 0}], "method": {"slab": "The slab was cut from the bulk crystal, with 3 trilayers, of which the lowest is held. Water was split on it, at places that were sought with the learned potential PET-MAD and ranked in r²SCAN+rVV10. Its back has the same ending, which is held too. The cell has r²SCAN+rVV10's own lattice constants. For this record DFT relaxed all but the 49 held atoms of the slab's 138 (In₄₈H₁₂O₇₈), in a periodic cell of 14.32 by 14.32 Å at 120° (1.78 nm²) that is 27.5 Å high.", "dft": "Plane-wave PAW DFT in our DFT code, with a cutoff of 540 eV (around which the plane waves fade out), the Γ point alone, Gaussian smearing of 0.01 eV and a dipole correction. Each gas is one molecule in a box, at the same cutoff. Structures were converged on r²SCAN+rVV10's own forces, to 0.03 eV/Å unless a doubt says otherwise, by our optimiser, in which a learned potential only chooses the next point. Each energy is then a single point with a search for lower electronic states, magnetic ones included. The values in HSE06-D3(BJ), rev-vdW-DF2, RPBE and ωB97M-V are such single points on r²SCAN+rVV10's structures, and not those methods' own minima or saddles. RPBE has no dispersion term, so can put a state that dispersion binds, as it does a large adsorbed molecule, far too high.", "search": "Paths were searched with the potential PET-MAD (PET-MAD-S 1.6, learned from r²SCAN without spin), with D3(BJ) added. From 28 choices of reacting atoms it relaxed 205 poses with the bonds half made, tried to climb from 39 of them to saddles, and drove the bonds from 20 other starts, and found 26 paths, repeats included. The choices were of these sorts: at an OH bonded to two In, with that group's own hydrogen; at an OH bonded to three In, with that group's own hydrogen; at an OH bonded to three In, with the proton of a neighbour, an OH bonded to three In; at an OH bonded to three In, with the proton of a neighbour, an OH bonded to two In; at an OH bonded to two In, with the proton of a neighbour, an OH bonded to three In; at an O atom bonded to three In, with the proton of a neighbour, an OH bonded to two In; at an OH bonded to two In, with that group's own hydrogen, from a start that also touches an O atom bonded to four In; at an OH bonded to three In, with that group's own hydrogen, from a start that also touches an OH bonded to three In; and 2 more. A second learned potential made 164 further searches for saddles and relaxed 200 poses of the adsorbed gas. 9 of the lowest paths were then tried in DFT. The record gives one that runs downhill from the gas if there is one, and otherwise the lowest, preferring those without side reactions. Each saddle has a negative curvature in DFT, and was followed down on both sides. A lower path, or another reaction altogether, may exist. Any barrier between the gas and the path's start wasn't searched for in DFT.", "zero_point_terms": "They are harmonic, from the vibrations of 12 atoms at and around the reacting bonds, with all the others held. Each is for r²SCAN+rVV10's own states, and needn't suit a method whose value is between others.", "warnings": "The optimiser's points go through the program's interface for dynamics, which can warn of a trajectory's energy whenever the search jumps to an unrelated structure. A real change of electronic state at a given structure shows against its single point, and is then listed as a doubt."}, "known_errors": ["This sort of step missed our check against measurements. Against 4 measured apparent activation energies, of silanes with silica's OH and of water with Al–CH₃, with zero-point terms added, r²SCAN+rVV10 was off by 0.27 eV on average (31% of their mean size), and too low in 2. On the same structures the error was 0.26 eV (30%) in HSE06-D3(BJ), 0.28 eV (33%) in rev-vdW-DF2, 0.48 eV (56%) in RPBE. Of 5 differences over 0.3 eV between those cases, r²SCAN+rVV10 had the right sign in 3, and was off by 0.45 eV (55%) on average. One reference was measured in supercritical CO₂, and one is our slope through two measured rates. No barrier of a metal precursor, or on a nitride, was checked. As a rough test of energies, one molecule's ligand exchanges in r²SCAN+rVV10 released this share of a whole cycle's measured heat, which includes the film's condensation: 72% for Al₂O₃.", "In 97 random steps of this kind, searched with one potential, a second search with twice the tries found a path more than 0.1 eV lower, or one with no barrier, in 16, where barriers averaged 0.9 eV. Three slower ones hadn't ended, and neither search can find a mechanism that wasn't among its routes.", "On our structures, mostly of non-metals, VASP's single points repeated 133 of r²SCAN+rVV10's barriers to 0.008 eV on average (1% of their mean size), and 159 reaction energies to 0.012 eV (1%). A finer k-mesh moved such values by under 0.01 eV on average (under 1%), and by 0.17 eV at most.", "Energies are electronic ones, extrapolated to no smearing, with no zero-point, thermal or entropy terms and no spin–orbit coupling. They hold for this slab and coverage, and the slab's size wasn't varied for this case."], "doubts": ["Some of these results are doubtful; see the notes after them."], "reacting_bonds": {"site_and_mechanism": "at an OH bonded to two In, with the proton of a neighbour, an OH bonded to three In", "bonds_to_form": ["H134–Cl140", "In139–O130"], "bonds_to_break": ["O128–H134"], "bonds_free_to_break_or_stay": ["In139–Cl140"]}, "outcome": "Three saddles were found on the path. The path's largest rise is from the adsorbed complex to the products apart.", "values": [{"quantity": "barrier", "definition": "The energy of saddle 3 less that of the adsorbed complex. It's the path's largest rise from a minimum to a later saddle. The path itself starts 0.48 eV above the latter, and no barrier between those two was calculated.", "eV": {"r²SCAN+rVV10": 1.76, "HSE06-D3(BJ)": 1.74, "rev-vdW-DF2": 1.56, "RPBE": 1.41, "ωB97M-V": 1.79}, "agreement": "The slab's 4 methods with dispersion span 0.23 eV, or 13% of r²SCAN+rVV10's value.", "zero_point_term_to_add_eV": {"r²SCAN+rVV10": -0.11}}, {"quantity": "saddle's energy from the gas", "definition": "The energy of saddle 3 less that of the reactants apart. It's negative where the saddle lies below the gas's level.", "eV": {"r²SCAN+rVV10": -1.06, "HSE06-D3(BJ)": -1.07, "rev-vdW-DF2": -0.7, "RPBE": 0.44, "ωB97M-V": -0.95}, "agreement": "The slab's 4 methods with dispersion agree on the sign, and span 0.37 eV, or 35% of r²SCAN+rVV10's value. RPBE, without dispersion, has the opposite sign to r²SCAN+rVV10.", "zero_point_term_to_add_eV": {"r²SCAN+rVV10": -0.07}}, {"quantity": "largest rise", "definition": "Each method's own largest rise from one state to a later one, between the reactants and the products, among the states that it calculated. In r²SCAN+rVV10 it's from the adsorbed complex to the products apart.", "eV": {"r²SCAN+rVV10": 2.26, "HSE06-D3(BJ)": 2.24, "rev-vdW-DF2": 1.98, "RPBE": 1.47, "ωB97M-V": 2.26}, "agreement": "The slab's 4 methods with dispersion span 0.28 eV, or 12% of r²SCAN+rVV10's value.", "zero_point_term_to_add_eV": {"r²SCAN+rVV10": -0.14}}, {"quantity": "adsorption energy", "definition": "The energy of the adsorbed complex less that of the reactants apart. It's negative where the gas binds, before it reacts. Only places near the reacting sites were searched.", "eV": {"r²SCAN+rVV10": -2.83, "HSE06-D3(BJ)": -2.81, "rev-vdW-DF2": -2.26, "RPBE": -0.97, "ωB97M-V": -2.74}, "agreement": "The slab's 4 methods with dispersion agree on the sign, and span 0.57 eV, or 20% of r²SCAN+rVV10's value. RPBE, without dispersion, has the same sign as r²SCAN+rVV10.", "zero_point_term_to_add_eV": {"r²SCAN+rVV10": 0.04}}, {"quantity": "reaction energy", "definition": "The energy of the products apart less that of the reactants apart. It's negative where the step releases energy. The surface after was relaxed from this path's end, and may not be in its lowest form.", "eV": {"r²SCAN+rVV10": -0.57, "HSE06-D3(BJ)": -0.57, "rev-vdW-DF2": -0.27, "RPBE": 0.5, "ωB97M-V": -0.49}, "agreement": "The slab's 4 methods with dispersion agree on the sign, and span 0.30 eV, or 53% of r²SCAN+rVV10's value. RPBE, without dispersion, has the opposite sign to r²SCAN+rVV10.", "zero_point_term_to_add_eV": {"r²SCAN+rVV10": -0.1}}, {"quantity": "reaction energy to the lowest product found", "definition": "The same equation's energy, to the lowest product of a separate search over sites and conformers, which a learned potential proposed and DFT relaxed. No path to that product was calculated. This case's series take this value. Its route or site, before it relaxed: at an OH bonded to three In, with the proton of a neighbour, an OH bonded to two In. In it O128 is bonded to In139, In108, In105 and In115; O130 is bonded to H134, In139 and In115; H134 is bonded to O130; In139 is bonded to O128, O130, Cl142 and Cl140.", "eV": {"r²SCAN+rVV10": -0.79, "HSE06-D3(BJ)": -0.93, "rev-vdW-DF2": -0.6, "RPBE": -0.09, "ωB97M-V": -0.75}, "agreement": "The slab's 4 methods with dispersion agree on the sign, and span 0.33 eV, or 42% of r²SCAN+rVV10's value. RPBE, without dispersion, has the same sign as r²SCAN+rVV10."}, {"quantity": "reaction energy before anything leaves", "definition": "The energy of the path's end less that of the reactants apart.", "eV": {"r²SCAN+rVV10": -1.05, "HSE06-D3(BJ)": -1.06, "rev-vdW-DF2": -0.69, "RPBE": 0.41, "ωB97M-V": -0.9}, "agreement": "The slab's 4 methods with dispersion agree on the sign, and span 0.37 eV, or 35% of r²SCAN+rVV10's value. RPBE, without dispersion, has the opposite sign to r²SCAN+rVV10.", "zero_point_term_to_add_eV": {"r²SCAN+rVV10": -0.04}}, {"quantity": "desorption energy of what leaves", "definition": "The energy of the products apart less that of the path's end. It includes the surface's relaxation afterwards, and no barrier to it was searched for.", "eV": {"r²SCAN+rVV10": 0.48, "HSE06-D3(BJ)": 0.49, "rev-vdW-DF2": 0.42, "RPBE": 0.09, "ωB97M-V": 0.42}, "agreement": "The slab's 4 methods with dispersion agree on the sign, and span 0.07 eV, or 15% of r²SCAN+rVV10's value. RPBE, without dispersion, has the same sign as r²SCAN+rVV10.", "zero_point_term_to_add_eV": {"r²SCAN+rVV10": -0.05}}], "rate_constants": {"about": "log₁₀ of rates in s⁻¹ over one saddle at one site, by harmonic transition-state theory. Each takes its method's energies, and r²SCAN+rVV10's quantum vibrations of the atoms that the zero-point terms cover, with those under 50 cm⁻¹ raised to that. The spread is that of the methods with dispersion. It isn't the whole error, since tunnelling, other paths, anharmonic motion and the other atoms' entropy are left out. None is given where a barrier is too low for the theory, or from a molecule that the method binds by under 3kT. They haven't been checked against measurements, and aren't rates of growth or etching.", "tables": [{"of": "From the adsorbed complex over saddle 3. The molecule can desorb instead, so this doesn't rank gases by how readily they react. The products lie above this saddle, so the whole step can be far slower.", "rates": [{"celsius": 100, "log10_per_second": {"r²SCAN+rVV10": -9.2, "HSE06-D3(BJ)": -8.9, "rev-vdW-DF2": -6.5, "RPBE": -4.4, "ωB97M-V": -9.6}, "spread_in_decades": 3.1}, {"celsius": 200, "log10_per_second": {"r²SCAN+rVV10": -4.4, "HSE06-D3(BJ)": -4.2, "rev-vdW-DF2": -2.3, "RPBE": -0.6, "ωB97M-V": -4.8}, "spread_in_decades": 2.5}, {"celsius": 300, "log10_per_second": {"r²SCAN+rVV10": -1.3, "HSE06-D3(BJ)": -1.1, "rev-vdW-DF2": 0.5, "RPBE": 1.8, "ωB97M-V": -1.6}, "spread_in_decades": 2.1}, {"celsius": 400, "log10_per_second": {"r²SCAN+rVV10": 0.9, "HSE06-D3(BJ)": 1.1, "rev-vdW-DF2": 2.4, "RPBE": 3.6, "ωB97M-V": 0.7}, "spread_in_decades": 1.7}]}]}, "notes": ["Where two minima follow each other on the path, the saddle between them wasn't located. They can differ in conformation or in bonding."], "states": {"about": "All of these are r²SCAN+rVV10's, unless a key names another method. An atom's number is its place in the cell, and a bonded neighbour is any atom within about 1.3 times the sum of the covalent radii, which at a saddle can be a mere contact. Energies count from the surface before the step, with any arriving gas far away. An imaginary wavenumber is from DFT's curvature along a direction that the optimiser's model gave, so its size is a lower limit. Stiff vibrations are the harmonic ones above 1300 cm⁻¹, of the atoms around the reacting bonds alone. A slab's gap and edges are those of the whole thin slab at its k-points, surface states and underside included, so they aren't the material's own. Where a molecule has no bound empty level, its LUMO is a state of its box. The dipole is the whole cell's, and is positive where its positive end is on top.", "in_order": [{"state": "the surface before the step", "is": "a minimum", "lengths_Å": {"O128–H134": 0.96}, "stiff_vibrations_per_cm": [3813, 3833], "bonded_neighbours_Å": {"O128": "H134 0.96, In108 2.28, In115 2.31, In105 2.43", "O130": "H138 0.96, In115 2.25, In109 2.29", "H134": "O128 0.96"}, "bader_charges_e": {"O128": -1.26, "O130": -1.25, "H134": 0.57}, "gap_eV": {"r²SCAN+rVV10": 1.77, "HSE06-D3(BJ)": 2.74}, "band_edges_from_the_vacuum_eV": {"r²SCAN+rVV10": {"highest_filled": -5.77, "lowest_empty": -4.0}, "HSE06-D3(BJ)": {"highest_filled": -6.43, "lowest_empty": -3.69}}, "dipole_e_Å": 0.02}, {"state": "the arriving gas", "is": "a molecule of InCl₃", "lengths_Å": {"In139–Cl140": 2.3}, "bonded_neighbours_Å": {"In139": "Cl142 2.30, Cl140 2.30, Cl141 2.30", "Cl140": "In139 2.30"}, "bader_charges_e": {"In139": 1.62, "Cl140": -0.54}, "homo_lumo_gap_eV": {"r²SCAN+rVV10": 4.79, "HSE06-D3(BJ)": 5.73}}, {"state": "the adsorbed complex", "is": "a minimum off the path, the lowest that was found with the gas whole, which may lie at another site", "energy_eV": -2.83, "lengths_Å": {"In139–Cl140": 2.43, "In139–O124": 2.18, "In139–O120": 2.3}, "stiff_vibrations_per_cm": [3784, 3793], "bonded_neighbours_Å": {"O120": "In107 2.20, In103 2.21, In111 2.26, In139 2.30", "O124": "In107 2.13, In139 2.18, In114 2.23, In115 2.34", "In139": "O124 2.18, O120 2.30, Cl142 2.39, Cl140 2.43, Cl141 2.48", "Cl140": "In139 2.43"}, "bader_charges_e": {"O120": -1.28, "O124": -1.28, "In139": 1.78, "Cl140": -0.66, "sum over the atoms from the gas": -0.14}, "gap_eV": {"r²SCAN+rVV10": 1.77, "HSE06-D3(BJ)": 2.74}, "dipole_e_Å": -1.14, "other_bonds_since_the_reactants": "In114–Cl141, O120–In139 and O124–In139 formed"}, {"state": "the path's start", "is": "a minimum", "energy_eV": -2.34, "lengths_Å": {"H134–Cl140": 2.3, "In139–O130": 2.09, "O128–H134": 0.97, "In139–Cl140": 2.36}, "other_bonds_since_the_reactants": "In104–Cl142 formed, and In109–O130 parted"}, {"state": "saddle 1", "is": "a saddle", "energy_eV": -2.14, "lengths_Å": {"H134–Cl140": 2.36, "In139–O130": 2.14, "O128–H134": 0.97, "In139–Cl140": 2.36}, "angles_deg": {"O128–H134–Cl140": 139, "In139–Cl140–H134": 84, "Cl140–In139–O130": 110}, "imaginary_wavenumber_per_cm": 53, "stiff_vibrations_per_cm": [3662, 3745], "bonded_neighbours_Å": {"O128": "H134 0.97, In108 2.20, In115 2.30, In105 2.36", "O130": "H138 0.97, In139 2.14, In115 2.22", "H134": "O128 0.97", "In139": "O130 2.14, Cl140 2.36, Cl141 2.37, Cl142 2.44", "Cl140": "In139 2.36"}, "bader_charges_e": {"O128": -1.28, "O130": -1.25, "H134": 0.6, "In139": 1.74, "Cl140": -0.59}, "gap_eV": {"r²SCAN+rVV10": 1.71, "HSE06-D3(BJ)": 2.7}, "dipole_e_Å": -1.05, "other_bonds_since_the_reactants": "In104–Cl142 formed, and In109–O130 parted"}, {"state": "intermediate 1", "is": "a minimum", "energy_eV": -2.54, "lengths_Å": {"H134–Cl140": 2.21, "In139–O130": 2.36, "O128–H134": 0.98, "In139–Cl140": 2.39}, "other_bonds_since_the_reactants": "In104–O130, In104–Cl142 and O119–In139 formed, and In109–O130 parted"}, {"state": "saddle 2", "is": "a saddle", "energy_eV": -1.74, "lengths_Å": {"H134–Cl140": 1.84, "In139–O130": 2.09, "O128–H134": 1.02, "In139–Cl140": 3.52}, "angles_deg": {"O128–H134–Cl140": 167, "In139–Cl140–H134": 61, "Cl140–In139–O130": 59}, "imaginary_wavenumber_per_cm": 58, "stiff_vibrations_per_cm": [2693, 3310], "bonded_neighbours_Å": {"O128": "H134 1.02, In108 2.16, In105 2.24, In115 2.29", "O130": "H138 0.99, In139 2.09, In115 2.26", "H134": "O128 1.02", "In139": "O130 2.09, O119 2.15, Cl141 2.30, Cl142 2.48", "Cl140": "none"}, "bader_charges_e": {"O128": -1.3, "O130": -1.24, "H134": 0.6, "In139": 1.76, "Cl140": -0.75}, "gap_eV": {"r²SCAN+rVV10": 1.51, "HSE06-D3(BJ)": 2.33}, "dipole_e_Å": -1.44, "other_bonds_since_the_reactants": "In104–Cl142 and O119–In139 formed, and In109–O130 parted"}, {"state": "intermediate 2", "is": "a minimum", "energy_eV": -1.84, "lengths_Å": {"H134–Cl140": 1.92, "In139–O130": 2.1, "O128–H134": 1.01, "In139–Cl140": 4.22}, "other_bonds_since_the_reactants": "In104–Cl142 and O119–In139 formed, and In109–O130 parted"}, {"state": "intermediate 3", "is": "a minimum", "energy_eV": -1.94, "lengths_Å": {"H134–Cl140": 1.94, "In139–O130": 2.18, "O128–H134": 0.99, "In139–Cl140": 4.42}, "other_bonds_since_the_reactants": "In104–Cl142, In108–Cl140, O119–In139 and O128–In139 formed, and In108–O128 and In109–O130 parted"}, {"state": "saddle 3", "is": "a saddle", "energy_eV": -1.06, "lengths_Å": {"H134–Cl140": 1.3, "In139–O130": 2.14, "O128–H134": 2.42, "In139–Cl140": 4.45}, "angles_deg": {"O128–H134–Cl140": 136, "In139–Cl140–H134": 9, "Cl140–In139–O130": 86}, "imaginary_wavenumber_per_cm": 271, "stiff_vibrations_per_cm": [2710, 3803], "bonded_neighbours_Å": {"O128": "In105 2.20, In139 2.29, In108 2.30, In115 2.33", "O130": "H138 0.96, In139 2.14, In115 2.18", "H134": "Cl140 1.30", "In139": "O130 2.14, O119 2.20, O128 2.29, Cl141 2.34, Cl142 2.57", "Cl140": "H134 1.30"}, "bader_charges_e": {"O128": -1.3, "O130": -1.23, "H134": 0.36, "In139": 1.8, "Cl140": -0.37}, "gap_eV": {"r²SCAN+rVV10": 1.71, "HSE06-D3(BJ)": 2.69}, "dipole_e_Å": -0.9, "other_bonds_since_the_reactants": "In104–Cl142 and O119–In139 formed, and In109–O130 parted"}, {"state": "intermediate 4", "is": "a minimum", "energy_eV": -1.11, "lengths_Å": {"H134–Cl140": 1.32, "In139–O130": 2.13, "O128–H134": 3.08, "In139–Cl140": 4.47}, "other_bonds_since_the_reactants": "In104–Cl142, O119–In139 and O128–In139 formed, and In109–O130 parted"}, {"state": "the path's end", "is": "a minimum", "energy_eV": -1.05, "lengths_Å": {"H134–Cl140": 1.32, "In139–O130": 2.14, "O128–H134": 3.14, "In139–Cl140": 3.98}, "stiff_vibrations_per_cm": [2477, 3749], "bonded_neighbours_Å": {"O128": "In105 2.18, In139 2.24, In108 2.26, In115 2.32", "O130": "H138 0.97, In139 2.14, In115 2.18", "H134": "Cl140 1.32", "In139": "O130 2.14, O119 2.22, O128 2.24, Cl141 2.37, Cl142 2.56", "Cl140": "H134 1.32"}, "bader_charges_e": {"O128": -1.29, "O130": -1.23, "H134": 0.36, "In139": 1.81, "Cl140": -0.4}, "gap_eV": {"r²SCAN+rVV10": 1.71, "HSE06-D3(BJ)": 2.69}, "dipole_e_Å": -0.88, "other_bonds_since_the_reactants": "In104–Cl142, O119–In139 and O128–In139 formed, and In109–O130 parted"}, {"state": "the surface after the step", "is": "a minimum", "lengths_Å": {"In139–O130": 2.14}, "stiff_vibrations_per_cm": [3805], "bonded_neighbours_Å": {"O128": "In105 2.19, In108 2.26, In139 2.27, In115 2.31", "O130": "H138 0.96, In139 2.14, In115 2.18", "In139": "O130 2.14, O119 2.22, O128 2.27, Cl141 2.33, Cl142 2.60"}, "bader_charges_e": {"O128": -1.29, "O130": -1.23, "In139": 1.8}, "gap_eV": {"r²SCAN+rVV10": 1.7, "HSE06-D3(BJ)": 2.68}, "band_edges_from_the_vacuum_eV": {"r²SCAN+rVV10": {"highest_filled": -6.57, "lowest_empty": -4.87}, "HSE06-D3(BJ)": {"highest_filled": -7.26, "lowest_empty": -4.58}}, "dipole_e_Å": -0.85, "other_bonds_since_the_reactants": "In104–Cl142, O119–In139 and O128–In139 formed, and In109–O130 parted"}, {"state": "the leaving gas", "is": "a molecule of HCl", "lengths_Å": {"H134–Cl140": 1.28}, "stiff_vibrations_per_cm": [2970], "bonded_neighbours_Å": {"H134": "Cl140 1.28", "Cl140": "H134 1.28"}, "bader_charges_e": {"H134": 0.29, "Cl140": -0.29}, "homo_lumo_gap_eV": {"r²SCAN+rVV10": 7.77, "HSE06-D3(BJ)": 8.29}}]}, "structures": {"about": "Positions in Å of the reacting groups and the atoms that hold them, with the vacuum along +z. The slab is periodic in its plane, so two bonded atoms may be printed a cell apart. The minima and saddles are r²SCAN+rVV10's.", "the path's start": "In104 2.07 9.07 14.00; In105 5.38 9.41 14.12; In108 7.18 12.39 14.21; In115 3.77 12.59 14.40; O119 3.81 8.13 14.71; O128 5.53 11.45 15.34; O130 2.64 12.14 16.26; H134 5.52 11.24 16.29; H138 2.53 12.99 16.71; In139 2.57 10.61 17.69; Cl140 4.78 9.84 17.96; Cl141 1.53 11.56 19.54; Cl142 1.17 8.97 16.62", "saddle 1": "In104 2.02 9.09 13.96; In105 5.36 9.43 14.12; In108 7.18 12.40 14.19; In115 3.76 12.56 14.44; O119 3.72 8.25 14.91; O128 5.56 11.44 15.33; O130 2.75 11.54 16.13; H134 5.61 11.20 16.26; H138 2.41 12.12 16.83; In139 2.99 9.71 17.20; Cl140 5.27 9.31 17.65; Cl141 2.14 10.58 19.23; Cl142 0.98 8.54 16.47", "saddle 2": "In104 1.98 9.12 13.95; In105 5.42 9.46 14.04; In108 7.18 12.39 14.16; In115 3.77 12.53 14.47; O119 3.76 8.34 15.00; O128 5.60 11.36 15.21; O130 3.05 11.46 16.32; H134 5.66 11.47 16.22; H138 3.61 11.90 17.01; In139 3.39 9.45 16.81; Cl140 5.54 11.98 17.98; Cl141 4.25 8.31 18.61; Cl142 0.99 8.90 16.48", "saddle 3": "In104 1.99 9.11 13.98; In105 5.48 9.45 13.98; In108 7.11 12.31 14.29; In115 3.79 12.57 14.41; O119 3.86 8.37 14.94; O128 5.40 11.18 15.34; O130 2.81 11.83 16.21; H134 6.37 11.50 17.53; H138 2.91 12.41 16.97; In139 3.82 9.96 16.45; Cl140 7.22 12.33 18.07; Cl141 4.86 9.67 18.52; Cl142 1.41 9.08 16.57", "the path's end": "In104 2.00 9.12 13.99; In105 5.49 9.44 13.97; In108 7.10 12.31 14.29; In115 3.79 12.58 14.39; O119 3.87 8.38 14.95; O128 5.41 11.18 15.28; O130 2.88 11.90 16.25; H134 5.47 11.92 18.33; H138 3.16 12.51 16.95; In139 3.88 10.02 16.44; Cl140 5.47 13.23 18.19; Cl141 4.98 9.82 18.53; Cl142 1.47 9.16 16.60"}, "notes_on_the_results": {"doubts": ["The path's start lies 0.48 eV above the adsorbed complex. No path up to it was converged, so a higher saddle may lie there. Or a much easier way may start from that complex.", "One of the potential's lowest adsorbed complexes reacted as DFT relaxed it, by this step or another, so there may be a way with no barrier, or a deeper well before the saddle.", "At saddle 3 none of the step's own bonds is clearly forming or breaking: each is either well beyond a bond's length or little changed by the unstable mode, in which H134 moves most. So it's either a very loose saddle or that of another motion on the way, such as a group's turning. Values that rest on it are this path's, and a better path may lie lower."]}, "run_times": ["search for the step's paths with the learned potential PET-MAD and D3(BJ) (142 atoms): 4,438 s on 16 vCPUs (Intel Xeon).", "first guesses at the step's saddles with the learned potential PET-MAD and D3(BJ) (142 atoms): 591 s on 16 vCPUs (AMD EPYC).", "searches for saddles and their ends with a learned potential, and not DFT, 3 runs (142 atoms): 34 to 488 s each on one shared H100.", "turning groups about their bonds, with no energies: 2 s on 4 vCPUs (AMD EPYC).", "relaxations with a learned potential, and not DFT, 2 runs (140 to 142 atoms): 21 to 33 s each on one shared H100.", "checks of the proposed structures with the learned potential PET-MAD and D3(BJ), 2 runs (142 atoms): 37 to 408 s each on 8 vCPUs (AMD EPYC, Intel Xeon).", "r²SCAN+rVV10 relaxation in our DFT code, with the learned potential PET-MAD choosing the steps, 10 runs (138 to 142 atoms): 72 to 169 s each on 16 vCPUs (AMD EPYC, Intel Xeon).", "r²SCAN+rVV10 single point in our DFT code, with a search for lower electronic states, 19 runs (138 to 142 atoms): 74 to 290 s each on 16 vCPUs (AMD EPYC, AMD EPYC 9755, Intel Xeon).", "r²SCAN+rVV10 relaxation of a molecule in our DFT code, with the learned potential PET-MAD choosing the steps, 2 runs (2 to 4 atoms): 18 to 45 s each on 8 vCPUs (Intel Xeon).", "r²SCAN+rVV10 single point of a molecule in our DFT code, with a search for lower electronic states, 2 runs (2 to 4 atoms): 21 to 51 s each on 8 vCPUs (AMD EPYC, Intel Xeon).", "r²SCAN+rVV10 search for saddles and their ends in our DFT code, with the learned potential PET-MAD choosing the steps (142 atoms): 8,560 s on 16 vCPUs (AMD EPYC).", "search for the lowest product with the learned potential PET-MAD and D3(BJ) (142 atoms): 491 s on 16 vCPUs (Intel Xeon).", "rev-vdW-DF2 single point in our DFT code, with a search for lower electronic states, 2 runs (138 to 140 atoms): 68 to 103 s each on 16 vCPUs (AMD EPYC, Intel Xeon).", "RPBE single point in our DFT code, with a search for lower electronic states, 2 runs (138 to 140 atoms): 46 to 53 s each on 16 vCPUs (AMD EPYC).", "HSE06-D3(BJ) single point in our DFT code, with a search for lower electronic states (140 atoms): 431 s on 16 vCPUs (Intel Xeon).", "ωB97M-V single point in our DFT code, with a search for lower electronic states (140 atoms): 1,597 s on 16 vCPUs (Intel Xeon).", "rev-vdW-DF2 single point of a molecule in our DFT code, with a search for lower electronic states, 2 runs (2 to 4 atoms): 16 to 30 s each on 8 vCPUs (Intel Xeon).", "RPBE single point of a molecule in our DFT code, with a search for lower electronic states, 2 runs (2 to 4 atoms): 6 to 14 s each on 8 vCPUs (AMD EPYC, Intel Xeon).", "HSE06-D3(BJ) single point of a molecule in our DFT code, with a search for lower electronic states, 2 runs (2 to 4 atoms): 14 to 22 s each on 8 vCPUs (Intel Xeon).", "ωB97M-V single point of a molecule in our DFT code, with a search for lower electronic states, 2 runs (2 to 4 atoms): 31 to 89 s each on 8 vCPUs (AMD EPYC, Intel Xeon).", "HSE06-D3(BJ) single point in our DFT code, with a search for lower electronic states (138 atoms): 20 s on one H200.", "ωB97M-V single point in our DFT code, with a search for lower electronic states (138 atoms): 40 s on one H200.", "rev-vdW-DF2 single points on 6 structures in our DFT code, with a search for lower electronic states (142 atoms): 453 s on 16 vCPUs (AMD EPYC).", "RPBE single points on 6 structures in our DFT code, with a search for lower electronic states (142 atoms): 406 s on 16 vCPUs (AMD EPYC).", "HSE06-D3(BJ) single points on 6 structures in our DFT code, with a search for lower electronic states (142 atoms): 117 s on one H100.", "ωB97M-V single points on 6 structures in our DFT code, with a search for lower electronic states (142 atoms): 9,990 s on 16 vCPUs (AMD EPYC).", "r²SCAN+rVV10 force constants by finite differences in our DFT code, 7 runs (138 to 142 atoms): 649 to 2,534 s each on 16 vCPUs (AMD EPYC, Intel Xeon).", "r²SCAN+rVV10 force constants by finite differences in our DFT code, 2 runs (2 to 4 atoms): 23 to 190 s each on 8 vCPUs (AMD EPYC, Intel Xeon)."]}